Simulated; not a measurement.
{"title": "The residual resistivity of TiSi2 (C54) with O between the sites, 11.9 for each 100 of all its sites", "composition, at.%": {"Ti": 29.8, "Si": 59.6, "O": 10.6}, "the perfect crystal": "TiSi2 (C54), Fddd (70)", "series": ["The residual resistivity of TiSi2 (C54) with O between the sites", "The residual resistivity of TiSi2 (C54) with defects, about 12 for each 100 of all the crystal's sites", "The residual resistivity of conductors with O between the sites, about 12 for each 100 of all the crystal's sites"], "method": "The Kubo–Greenwood formula, summed by our own script on the levels and velocities of plane-wave PAW DFT in VASP 6.6.1, in r²SCAN, PBEsol and LDA, all on structures that PBEsol relaxed at 520 eV on 2×2×2 k-points. Each method has one self-consistent run on each cell, on 8 other inequivalent k-points, at 400 eV, with a Gaussian smearing of 0.1 eV and the PBE PAW datasets O, Si and Ti_pv. The runs have no spin, and no moments were tried. A periodic cell conducts perfectly by itself, so each one's conductivity, as a mean over directions, was summed with an added scattering rate η of 0.1 to 0.5 eV (a Lorentzian's half width), and fitted to 1/(ρ + aη) + cη. The result is the cells' mean ρ, and the extrapolation is our own. The atoms are at rest, so it leaves out phonons, as well as grain boundaries, surfaces, spin–orbit coupling and localisation beyond the cell.", "structures found by": "Three supercells of different shapes each had 70 Ti and 140 Si sites. In each, 25 O atoms were put at random, but at least 2.45 Å apart, on images of one place. That place is the lowest that the learned potential PET-MAD found for a lone one, by relaxing it from 8 holes and points between neighbours. Each cell was shaken and relaxed on PET-MAD, and PBEsol then relaxed its atoms and its cell. The disorder is frozen in, and wasn't annealed. We didn't calculate whether the crystal would hold so much, or would hold it in this form, so a real film may instead have other defects, clusters or a second phase.", "our tests": "We compared about 680 of our results with about 3 defects for each 100 sites, in PBEsol, with the dilute limit by another method and program, which they needn't match exactly. In hosts with ample carriers, about 530 defects with no spin gave a median of 0.99 times that limit, with four fifths between 0.78 and 1.22 times, and all between 0.3 and 2.5. Another 70 weak scatterers, whose limit is under 5 µΩ·cm, gave 0.8 to 2.3 times, and 34 that were run with spin 0.2 to 1.9. In semimetals and other hosts with few carriers, 46 gave 0.1 to 3.3 times. That leaves out the cases that we call unresolved and ten whose guests lay in another place, and no larger amount was compared. The functionals share these errors, so their spread is no bound on them.", "lab check": "This method narrowly passed its lab check on crystals. r²SCAN (or PBEsol, for three with moments) was off by a factor of 1.32 on average, where our limit for passing is 1.35, against the measured residual resistivities of 21 crystals with 2 to 26% of vacancies or solutes. It gave 0.6 to 1.3 times the measured value, but 3.5 times for one nitride whose perfect crystal is unstable. It put in the right order all ten pairs that differ only in amount, and whose measured values differ by over 20%. None had interstitials or exchanged atoms, and none was of NiAl, TiN, Ru, Mo, Rh or Ir.", "doubts": ["Some of these results are doubtful; see the notes after them."], "results": {"r²SCAN": {"the same from each cell alone, µΩ·cm": [227, 205, 221], "the same from η of 0.2 to 0.6 eV, µΩ·cm": 219, "the same for the perfect crystal, which should give zero, µΩ·cm": 1.1, "states at the Fermi level, per eV and atom": 0.33, "the perfect crystal's states there": 0.36}, "PBEsol": {"the same from each cell alone, µΩ·cm": [222, 205], "the same for the perfect crystal, which should give zero, µΩ·cm": 1.4, "states at the Fermi level, per eV and atom": 0.36, "the perfect crystal's states there": 0.39}, "LDA": {"the same from each cell alone, µΩ·cm": [223, 205, 219], "the same from η of 0.2 to 0.6 eV, µΩ·cm": 217, "the same for the perfect crystal, which should give zero, µΩ·cm": 1.4, "states at the Fermi level, per eV and atom": 0.36, "the perfect crystal's states there": 0.4}}, "the methods' range, as % of their mean": 1, "the resistivity over the number of defects for each 100 of all the sites, µΩ·cm": {"r²SCAN": 18, "PBEsol": 18, "LDA": 18}, "each element's rough share of the states at the Fermi level within the atoms' spheres, in r²SCAN, %": {"Ti": 80, "Si": 16, "O": 4}, "the relaxed cells, in PBEsol": {"density, g/cm³": 4.06, "the perfect crystal's density, g/cm³": 4.18, "swelling over the perfect crystal with as many sites, % by volume (unsure by 0.5 points or more)": 8.6, "a guest's mean number of host atoms within 1.25 times its distance from the second nearest": {"Si": 2.1, "Ti": 0.9}, "the largest principal strain of any cell against the perfect crystal, at equal volumes, % (unsure by up to 2 points)": 0.7, "rms move of the atoms from their sites, Å": 0.25, "shortest and typical distance from an atom of the first element to the nearest of the second, Å": {"O–O": [2.36, 3.4], "O–Ti": [1.92, 2.06], "O–Si": [1.66, 1.72], "Ti–Ti": [2.92, 3.15], "Ti–Si": [2.37, 2.53], "Si–Si": [2.29, 2.47]}}, "the first cell": {"vectors, Å": [[-4.818, -12.637, 4.355], [4.885, 4.212, 13.141], [-12.165, 8.469, 4.348]], "atoms, Å": [["O", -3.35, -3.89, 7.72], ["O", 0.63, -3.06, 14.34], ["O", -5.61, 9.69, 16.34], ["O", -7.6, 2.82, 10.29], ["O", -5.51, 1.0, 16.34], ["O", 1.72, 3.1, 10.02], ["O", -11.05, -0.88, 12.58], ["O", -9.09, 7.17, 16.08], ["O", -9.04, 5.57, 14.29], ["O", -4.09, -9.53, 7.53], ["O", -8.31, -0.69, 13.64], ["O", -2.91, 0.92, 12.02], ["O", -5.28, 2.72, 14.62], ["O", -11.54, 1.12, 5.44], ["O", -9.97, -7.14, 7.43], ["O", -0.35, 2.9, 14.54], ["O", -0.34, -6.62, 15.98], ["O", -5.29, 6.73, 10.33], ["O", -6.74, -7.27, 5.39], ["O", -5.63, 3.78, 4.92], ["O", -7.83, 9.48, 11.99], ["O", -14.14, -0.94, 7.76], ["O", -11.55, 0.95, 14.1], ["O", -13.64, 0.8, 9.51], ["O", -1.61, 3.53, 8.15], ["Si", -15.75, -3.61, 10.95], ["Si", -3.42, -8.54, 6.32], ["Si", -14.71, -2.85, 12.99], ["Si", -2.33, -5.81, 8.85], ["Si", -3.76, -3.18, 6.18], ["Si", -3.67, -0.74, 6.55], ["Si", -2.27, -2.82, 8.76], ["Si", -2.7, 2.46, 8.95], ["Si", -1.19, 0.77, 6.56], ["Si", -1.05, 3.65, 6.53], ["Si", 0.0, 1.29, 8.76], ["Si", -4.82, -5.63, 13.11], ["Si", -3.59, -7.75, 10.96], ["Si", -3.59, -4.98, 10.93], ["Si", -2.35, -6.96, 13.09], ["Si", -2.4, -1.57, 13.08], ["Si", -1.25, -3.63, 10.84], ["Si", -1.19, -0.87, 10.86], ["Si", -0.13, -2.76, 12.83], ["Si", 0.22, 2.48, 12.99], ["Si", 1.18, 0.59, 10.84], ["Si", 0.92, 3.89, 11.33], ["Si", 2.48, 1.39, 13.14], ["Si", -2.42, -5.67, 17.55], ["Si", -1.42, -7.74, 15.2], ["Si", -1.41, -4.8, 15.46], ["Si", -4.87, -11.31, 4.53], ["Si", -4.91, -5.39, 4.33], ["Si", 1.49, -3.76, 15.65], ["Si", 1.2, -0.48, 15.38], ["Si", -2.65, -6.65, 4.37], ["Si", -2.42, -1.35, 4.38], ["Si", -1.18, -3.45, 2.14], ["Si", -1.2, -0.73, 2.24], ["Si", -12.18, 5.63, 8.66], ["Si", -5.0, -10.0, 8.93], ["Si", -6.09, 0.8, 6.48], ["Si", -6.1, 3.5, 6.58], ["Si", -5.01, 1.36, 8.61], ["Si", -9.59, -5.65, 12.96], ["Si", -3.57, 4.86, 6.61], ["Si", -8.43, -4.94, 10.85], ["Si", -2.52, 5.73, 8.7], ["Si", -7.02, -1.62, 12.96], ["Si", -6.06, -3.48, 10.95], ["Si", -6.16, -0.73, 10.88], ["Si", -4.76, -2.95, 13.06], ["Si", -4.71, 2.9, 12.99], ["Si", -3.82, 0.43, 10.61], ["Si", -3.58, 3.61, 10.86], ["Si", -2.3, 1.75, 13.38], ["Si", -2.39, 7.14, 13.12], ["Si", -1.24, 4.95, 10.89], ["Si", -6.03, -4.97, 15.27], ["Si", 0.03, 5.64, 13.16], ["Si", -4.91, -1.5, 17.57], ["Si", -3.67, -3.54, 15.17], ["Si", -3.6, -0.76, 15.2], ["Si", -2.68, -2.51, 17.12], ["Si", -7.27, -1.32, 4.39], ["Si", -1.26, 0.5, 15.21], ["Si", -1.47, 3.76, 15.48], ["Si", -5.06, -2.69, 4.17], ["Si", -4.56, 2.64, 4.17], ["Si", -3.61, 0.83, 2.22], ["Si", -8.44, -9.16, 6.48], ["Si", -2.37, 1.27, 4.39], ["Si", -7.2, -5.6, 8.69], ["Si", -5.87, -7.7, 6.85], ["Si", -6.06, -4.74, 6.51], ["Si", -4.77, -6.91, 8.88], ["Si", -4.88, -1.38, 8.72], ["Si", -8.38, 4.9, 6.63], ["Si", -8.5, 7.63, 6.52], ["Si", -7.3, 5.52, 8.74], ["Si", -12.44, -1.67, 13.27], ["Si", -10.88, -3.42, 10.88], ["Si", -10.79, -0.9, 10.82], ["Si", -9.69, -3.24, 13.12], ["Si", -9.74, 3.03, 13.14], ["Si", -8.56, 0.53, 10.83], ["Si", -8.76, 3.82, 11.09], ["Si", -7.31, 1.76, 13.05], ["Si", -7.19, 7.04, 13.08], ["Si", -6.07, 5.01, 10.9], ["Si", -6.35, 7.93, 11.03], ["Si", -4.84, 5.49, 13.1], ["Si", -9.63, -1.35, 17.58], ["Si", -8.39, -3.32, 15.27], ["Si", -8.58, -0.78, 15.39], ["Si", -7.23, -2.78, 17.45], ["Si", -7.25, 2.76, 17.49], ["Si", -6.35, 0.47, 14.95], ["Si", -6.23, 3.8, 15.52], ["Si", -4.67, 1.63, 17.72], ["Si", -9.7, 2.88, 4.35], ["Si", -3.67, 5.11, 15.34], ["Si", -3.66, 7.62, 15.28], ["Si", -7.3, 1.37, 4.33], ["Si", -12.02, -5.56, 8.69], ["Si", -6.2, -3.69, 19.5], ["Si", -10.89, -4.76, 6.52], ["Si", -9.39, -6.77, 8.98], ["Si", -9.59, -1.39, 8.67], ["Si", -8.45, -3.5, 6.58], ["Si", -8.45, -0.74, 6.52], ["Si", -7.24, -2.87, 8.69], ["Si", -7.22, 2.82, 8.61], ["Si", -13.06, 0.37, 11.08], ["Si", -1.12, -4.95, 6.48], ["Si", -12.29, 1.79, 12.8], ["Si", 0.04, -1.32, 8.72], ["Si", -11.06, 5.02, 10.75], ["Si", -11.0, 7.68, 10.89], ["Si", -9.93, 5.78, 12.81], ["Si", 2.61, 2.79, 8.54], ["Si", -8.8, 8.99, 10.6], ["Si", -13.31, -0.58, 15.23], ["Si", -7.08, 10.16, 13.41], ["Si", 0.05, -5.7, 13.15], ["Si", -10.68, 0.72, 15.59], ["Si", -10.97, 3.55, 15.38], ["Si", -9.54, 1.45, 17.61], ["Si", 2.35, -1.25, 13.33], ["Si", -8.52, 4.63, 15.6], ["Si", -8.36, 8.27, 15.0], ["Si", -7.53, 6.02, 17.27], ["Si", -7.31, 11.5, 17.51], ["Si", -6.0, 8.74, 15.04], ["Si", -10.87, -0.58, 19.67], ["Si", -9.53, 5.76, 4.63], ["Si", -14.89, -1.71, 9.1], ["Si", -8.36, 0.64, 19.7], ["Si", -13.07, -0.52, 6.41], ["Si", -12.11, -2.88, 8.72], ["Si", -12.05, 2.93, 8.63], ["Si", -10.63, 0.62, 6.82], ["Si", -10.85, 3.69, 6.48], ["Si", -9.59, 1.49, 8.79], ["Si", -9.75, 7.05, 8.69], ["Ti", -1.1, -6.36, 10.94], ["Ti", -2.47, -8.53, 8.71], ["Ti", -1.27, 1.92, 11.03], ["Ti", -2.38, -0.12, 8.65], ["Ti", -3.63, -6.25, 15.3], ["Ti", 0.19, 4.11, 8.86], ["Ti", -1.1, -2.12, 15.21], ["Ti", -2.35, -4.29, 13.09], ["Ti", -3.55, -2.05, 2.21], ["Ti", 0.08, -0.08, 13.07], ["Ti", -6.01, -10.49, 6.6], ["Ti", 2.46, 4.23, 13.25], ["Ti", -3.71, -5.95, 6.71], ["Ti", -5.03, -8.11, 4.49], ["Ti", -1.17, -2.07, 6.52], ["Ti", -2.36, -4.15, 4.33], ["Ti", 1.23, 2.07, 6.56], ["Ti", -0.01, -0.06, 4.41], ["Ti", -3.48, 6.26, 11.02], ["Ti", -4.87, 4.12, 8.68], ["Ti", -5.95, -2.18, 15.28], ["Ti", -7.25, -4.22, 13.1], ["Ti", -3.59, 2.04, 15.45], ["Ti", -4.75, -0.06, 12.97], ["Ti", -1.19, 6.31, 15.27], ["Ti", -2.48, 4.36, 13.1], ["Ti", -8.35, -6.37, 6.46], ["Ti", -4.8, -4.23, 17.4], ["Ti", -6.07, -2.05, 6.51], ["Ti", -7.3, -4.11, 4.31], ["Ti", -3.63, 2.03, 6.54], ["Ti", -4.86, 0.07, 4.4], ["Ti", -6.04, -6.24, 10.94], ["Ti", -7.17, -8.45, 8.81], ["Ti", -3.61, -2.2, 10.88], ["Ti", -4.95, -4.21, 8.84], ["Ti", -10.88, -2.19, 15.42], ["Ti", -12.15, -4.24, 12.99], ["Ti", -8.55, 2.15, 15.32], ["Ti", -9.77, 0.47, 13.05], ["Ti", -5.98, 6.28, 15.27], ["Ti", -7.41, 4.5, 13.18], ["Ti", -8.47, -2.14, 19.72], ["Ti", -4.76, 8.5, 13.04], ["Ti", -10.92, -2.07, 6.58], ["Ti", -7.2, 0.05, 17.44], ["Ti", -8.47, 2.15, 6.53], ["Ti", -4.86, 4.38, 17.6], ["Ti", -6.09, 6.37, 6.59], ["Ti", -7.45, 4.24, 4.31], ["Ti", -8.46, -2.24, 10.84], ["Ti", -9.68, -4.11, 8.72], ["Ti", -5.93, 2.02, 10.95], ["Ti", -7.25, -0.05, 8.68], ["Ti", 1.29, -2.1, 10.88], ["Ti", 0.05, -4.15, 8.7], ["Ti", -8.63, 10.78, 15.33], ["Ti", -9.71, 8.57, 12.94], ["Ti", -10.66, 2.14, 19.7], ["Ti", -12.13, 0.07, 17.5], ["Ti", -13.27, 2.21, 6.49], ["Ti", -9.81, 4.26, 17.65], ["Ti", -10.98, 6.4, 6.55], ["Ti", -7.14, 8.66, 17.49], ["Ti", -13.31, -2.29, 10.93], ["Ti", -14.52, -4.21, 8.74], ["Ti", -10.87, 2.24, 10.84], ["Ti", -12.0, -0.07, 8.74], ["Ti", -8.53, 6.36, 10.85], ["Ti", -9.74, 4.28, 8.68]]}, "notes_on_the_results": {"doubts": ["A relaxation stopped early, with forces of up to 0.69 eV/Å and pressures of up to 0.1 GPa."]}, "run_times": ["relaxations with the learned potential PET-MAD, and not DFT, 5 runs (55 to 235 atoms): 29 to 199 s each on 4 vCPUs (AMD EPYC, Intel Xeon).", "PBEsol relaxation, in VASP, 9 runs (210 to 235 atoms): 845 to 8,142 s each on 32 vCPUs (AMD EPYC, Intel Xeon).", "r²SCAN single point with optical matrix elements, in VASP, 6 runs (210 to 235 atoms): 1,376 to 5,201 s each on 32 vCPUs (AMD EPYC, Intel Xeon).", "PBEsol single point with optical matrix elements, in VASP, 6 runs (210 to 235 atoms): 994 to 3,270 s each on 32 vCPUs (AMD EPYC, Intel Xeon).", "LDA single point with optical matrix elements, in VASP, 6 runs (210 to 235 atoms): 929 to 3,360 s each on 32 vCPUs (AMD EPYC, Intel Xeon)."]}